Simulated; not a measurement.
{"formula": "Ce3InS6", "space_group": "P2_12_12", "property": "relaxed structure and formation energy", "method": {"name": "r²SCAN", "program": "dft", "known_error": "On compounds other than oxides and halides in our tests, it missed measured formation enthalpies by 0.06 eV per atom and volumes by 1.6% on average. Its competing phases and elements may have used any of our builds. Put on one zero, their energies agreed within 0.13 meV per atom in nine of ten, but about one magnetic run in fifty ended in another state."}, "notes": ["The hull is built from a list of measured and predicted phases of these elements, in the same method. Most of those were relaxed by a learned potential and then loosely by DFT, which in a few left the potential's cell as it was.", "A label such as Ce1 counts that element's sites, in the structure's order.", "The formation energy is relative to fcc Ce, tetragonal In and orthorhombic S₈.", "r²SCAN leaves the 4f electron of trivalent Ce at the Fermi level, which can make an insulator a metal. A partly filled 4f shell has several states in r²SCAN, and a calculation can end in one that is up to 0.1 eV per atom above the lowest.", "Beside the open 4f shell of trivalent Ce, Eu or Yb, the gap in r²SCAN usually opens at the 4f levels, and was 4 to 8 times too narrow in our tests on five oxides.", "r²SCAN can choose the wrong magnetic order, or give one to a crystal that really has none.", "The moment on Ce is the spin alone, without the orbital moment, which opposes the spin and is usually larger."], "caution": "Some of these results are doubtful; see the notes after them.", "values": {"formation_energy_eV_per_atom": -2.02, "energy_above_hull_meV_per_atom": 0, "cohesive_energy_eV_per_atom": 5.22, "band_gap_eV": 0.23, "gap_is_direct": false, "least_direct_gap_eV": 0.33, "density_g_per_cm3": 5.16, "volume_Å3_per_atom": 23.43, "magnetic_order": "ferrimagnetic", "kind_of_order_is_decided_in_this_method": false, "net_moment_μB_per_formula_unit": 1.0, "dimensions_of_bonding": 3, "is_polar": false, "nearest_neighbours_Å": {"In–S": 2.46, "Ce–S": 2.84}, "neighbours": {"Ce1": "8 S at 2.89 to 3.02 Å", "Ce2": "7 S at 2.84 to 3.00 Å", "Ce3": "8 S at 2.87 to 3.26 Å", "In1 and In2": "6 S at 2.46 to 2.76 Å", "S1 and S2": "2 In at 2.66 to 2.76 Å and 3 Ce at 2.94 to 3.26 Å", "S3": "1 In at 2.46 Å and 3 Ce (1 at 2.84, 1 at 2.89 and 1 at 2.90 Å)", "S4 and S5": "5 Ce at 2.85 to 3.11 Å", "S6": "1 In at 2.63 Å and 4 Ce (2 at 2.92, 1 at 3.05 and 1 at 3.06 Å)"}, "shortest_distances_of_other_pairs_Å": {"Ce–In": 3.86, "Ce–Ce": 3.89}, "lowest_mixture_of_other_formulas": [{"formula": "Ce2S3", "space_group": "Pnma", "share_of_atoms": 0.75, "formation_energy_eV_per_atom": -2.422, "structure_is_from": "the Materials Project"}, {"formula": "In2S3", "space_group": "I4_1/amd", "share_of_atoms": 0.25, "formation_energy_eV_per_atom": -0.767, "structure_is_from": "the Materials Project"}], "energy_above_that_mixture_meV_per_atom": -12}, "measured": ["Measured: density 5.18 g/cm³ (La3InS6 type, directly measured density)."], "structure": {"cell": {"a": 13.931, "b": 16.818, "c": 4.001}, "sites": [["Ce", "4c", 0.042, 0.2212, 0.2463], ["Ce", "4c", 0.1863, 0.6454, 0.2509], ["Ce", "4c", 0.2547, 0.3936, 0.2502], ["In", "2a", 0, 0, 0.7568], ["In", "2b", 0, 0.5, 0.7518], ["S", "4c", 0.021, 0.3975, 0.2517], ["S", "4c", 0.0927, 0.9188, 0.2525], ["S", "4c", 0.1136, 0.1122, 0.7483], ["S", "4c", 0.1083, 0.7473, 0.7512], ["S", "4c", 0.1824, 0.2867, 0.7504], ["S", "4c", 0.1876, 0.519, 0.7521]], "relaxed_in": "r²SCAN", "before_relaxation": {"source": "a calculated one from the Open Quantum Materials Database", "space_group": "P2_12_12", "cell": {"a": 13.991, "b": 17.004, "c": 4.069}, "sites": [["Ce", "4c", 0.0363, 0.2216, 0.2468], ["Ce", "4c", 0.1917, 0.6431, 0.2456], ["Ce", "4c", 0.2483, 0.391, 0.2416], ["In", "2a", 0, 0, 0.9085], ["In", "2b", 0, 0.5, 0.7455], ["S", "4c", 0.0206, 0.3981, 0.2455], ["S", "4c", 0.1021, 0.9115, 0.2628], ["S", "4c", 0.1058, 0.1096, 0.7486], ["S", "4c", 0.1145, 0.7442, 0.747], ["S", "4c", 0.1774, 0.2821, 0.7436], ["S", "4c", 0.1875, 0.5174, 0.7447]]}}, "notes_on_the_results": {"notes": ["DFT reaches this structure both by itself and after a learned potential has taken the relaxation's first steps. No distortion of lower symmetry was looked for, except any that an order of spins or orbitals brings, so the crystal may be unstable against one.", "The crystal's relaxation moved far from the starting structure.", "Through its 8 S, Ce1 shares faces with 4 Ce, edges with 4 Ce and 2 In, and corners with 4 Ce and 2 In. Through its 7 S, Ce2 shares a face with 1 Ce, edges with 7 Ce and 2 In, and corners with 5 Ce and 1 In. Through its 8 S, Ce3 shares faces with 3 Ce, edges with 5 Ce and 3 In, and corners with 5 Ce and 2 In. Through its 6 S, In1 shares edges with 6 Ce and 2 In, and corners with 6 Ce. Through its 6 S, In2 shares edges with 8 Ce and 2 In, and corners with 4 Ce.", "Another structure of this formula, one built by analogy with a form of Sm₃InS₆, in space group Pnnm, lies 1 meV per atom above the crystal, which counts as a tie, and has nearly the same volume.", "The magnetic order is undecided, since the lowest states are too close to rank with confidence.", "The band gap is indirect, from the zone-boundary point k = (0, 0, 0.5) to Γ. Both edges of the gap belong to the majority spin. The least direct gap within one spin lies at Γ. Here k is in the reciprocal axes of the conventional cell."]}, "run_times": {"relaxation_and_ground_state": ["The learned potential PET-MAD, first guess at the structure, which DFT may not use (40 atoms): 13 s on 4 vCPUs (AMD EPYC).", "r²SCAN single point, 34 runs (spin-polarised): from 5.8 min (40 atoms, 12 k-points, light settings) to 61 min (80 atoms, 8 k-points, light settings) on 16 vCPUs (AMD EPYC), summing to 15 h.", "r²SCAN single point, 2 runs (40 atoms, 48 k-points, spin-polarised): 34 to 39 min each on 32 vCPUs.", "r²SCAN relaxation, with its SCF unconverged, 9 runs (40 atoms, spin-polarised): from 5.8 min (10 k-points) to 26 min (60 k-points) on 16 vCPUs (AMD EPYC), summing to 2.2 h.", "r²SCAN relaxation, 6 runs (40 atoms, spin-polarised): from 44 min (24 k-points, 8 steps) to 1.8 h (60 k-points, 10 steps) on 32 vCPUs (AMD EPYC), summing to 6.6 h.", "r²SCAN relaxation, 3 runs (40 atoms, spin-polarised): from 72 min (10 k-points, 11 steps) to 2.1 h (24 k-points, 15 steps) on 16 vCPUs (AMD EPYC), summing to 5.4 h.", "r²SCAN single point, with its SCF unconverged, 5 runs (spin-polarised): from 9.2 min (40 atoms, 12 k-points, light settings) to 22 min (40 atoms, 48 k-points) on 16 vCPUs (AMD EPYC), summing to 70 min.", "r²SCAN single point (40 atoms, 12 k-points, light settings): 40 s on 4 vCPUs (AMD EPYC).", "r²SCAN single point, 31 runs (40 atoms, 12 k-points, spin-polarised, light settings): 40 to 75 s each on 16 vCPUs (AMD EPYC), summing to 28 min.", "r²SCAN single point with band energies, 2 runs (40 atoms, 60 k-points, spin-polarised): 19 min (bands at 8 k-points) and 20 min (bands at 49 k-points) on 32 vCPUs (AMD EPYC).", "Together these used 651 vCPU-hours."]}}